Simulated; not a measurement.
{"formula": "C20H15NO", "space_group": "P-1", "property": "spin–orbit splittings at the band edges", "method": {"name": "r²SCAN with spin–orbit coupling", "program": "dft", "known_error": "In our tests on 11 semiconductors with no atom heavier than tellurium, r²SCAN's split-off energies were typically 5% under the measured ones (in Carrier and Wei, arXiv:cond-mat/0403409), while its gaps are usually too narrow, and its spin splittings have had only one test against measurement (Sakano et al., arXiv:1205.3005)."}, "notes": ["The bands, and so the gap, were made self-consistent with spin–orbit coupling, with no atom moved.", "The crystal has an inversion, which with time reversal keeps every level twofold, so no band's spins are split.", "Coordinates of k are in the reciprocal axes of the conventional cell.", "The remaining notes are on the crystal's structure and ground state.", "In a crystal of molecules, the gap in r²SCAN+rVV10 was typically 35 to 45% narrower than by G₀W₀ in our tests."], "structure": {"cell": {"a": 7.019, "b": 8.848, "c": 11.745, "alpha": 88.68, "beta": 81.2, "gamma": 68.47}, "sites": [["C", "2i", 0.0153, 0.1894, 0.1995], ["C", "2i", 0.0232, 0.8019, 0.3168], ["C", "2i", 0.03, 0.0329, 0.6645], ["C", "2i", 0.0428, 0.0286, 0.2324], ["C", "2i", 0.0936, 0.6571, 0.6095], ["C", "2i", 0.099, 0.2118, 0.0905], ["C", "2i", 0.1116, 0.6662, 0.7259], ["C", "2i", 0.1297, 0.7527, 0.2027], ["C", "2i", 0.1456, 0.8966, 0.1494], ["C", "2i", 0.1752, 0.5907, 0.1622], ["C", "2i", 0.2148, 0.5188, 0.5418], ["C", "2i", 0.2376, 0.9235, 0.0397], ["C", "2i", 0.2569, 0.5338, 0.7715], ["C", "2i", 0.2935, 0.1197, 0.9065], ["C", "2i", 0.3598, 0.8011, 0.9559], ["C", "2i", 0.3581, 0.386, 0.5872], ["C", "2i", 0.3787, 0.3968, 0.7027], ["C", "2i", 0.4073, 0.0012, 0.8253], ["C", "2i", 0.444, 0.8377, 0.8511], ["C", "2i", 0.4833, 0.2347, 0.515], ["H", "2i", 0.0177, 0.2414, 0.4275], ["H", "2i", 0.0178, 0.2801, 0.6235], ["H", "2i", 0.0891, 0.3302, 0.0596], ["H", "2i", 0.1162, 0.9624, 0.587], ["H", "2i", 0.1383, 0.5143, 0.2321], ["H", "2i", 0.1992, 0.5135, 0.4517], ["H", "2i", 0.2617, 0.2476, 0.8943], ["H", "2i", 0.2755, 0.5395, 0.8612], ["H", "2i", 0.3842, 0.6771, 0.9787], ["H", "2i", 0.3766, 0.8348, 0.4491], ["H", "2i", 0.394, 0.1563, 0.5124], ["H", "2i", 0.469, 0.0351, 0.7428], ["H", "2i", 0.4951, 0.2976, 0.7387], ["H", "2i", 0.4617, 0.259, 0.2114], ["H", "2i", 0.5293, 0.2627, 0.4264], ["O", "2i", 0.241, 0.5295, 0.0636], ["N", "2i", 0.21, 0.084, 0.0129]], "relaxed_in": "r²SCAN+rVV10", "starting_structure": "a measured one from the Crystallography Open Database"}, "values": {"r²SCAN_gap_without_the_coupling_eV": 2.25, "r²SCAN_gap_with_the_coupling_eV": 2.25, "valence_top_at": "zone-boundary point k = (0.5, 0.5, 0.5)", "conduction_bottom_at": "zone-boundary point k = (0.5, 0.5, 0.5)", "valence_spin_splitting_meV": 0, "valence_spin_splitting_coefficient_α_eV_Å": 0, "conduction_spin_splitting_meV": 0, "conduction_spin_splitting_coefficient_α_eV_Å": 0}, "ground_state": {"method": "r²SCAN+rVV10", "program": "dft", "energy_above_hull_meV_per_atom": 191, "magnetic_order": "none"}, "notes_on_the_results": {"notes": ["Without the coupling, neither edge is a threefold level that lies clear of the other bands, so no split-off energy is given.", "The remaining notes are on the crystal's structure and ground state.", "Its volume ends 7% smaller than in the measured structure from which it began. The calculation leaves out thermal and zero-point expansion."]}, "run_times": {"this_property": ["r²SCAN single point, 2 runs (74 atoms): 28 s (72 k-points) and 30 s (18 k-points) on 16 vCPUs (Intel Xeon).", "r²SCAN single point with band energies, 3 runs (74 atoms, 18 k-points): from 20 s (bands at 24 k-points) to 36 s (bands at 94 k-points) on 16 vCPUs (Intel Xeon), summing to 85 s.", "r²SCAN+SOC single point with band energies (74 atoms, 18 k-points, with a search for the band edges over many further k-points): 91 s on 16 vCPUs (Intel Xeon).", "Together these used 62 vCPU-minutes."]}}